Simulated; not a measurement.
{"formula": "SrZn4", "space_group": "Cmcm", "property": "plasma frequency and Fermi velocity", "method": {"name": "r²SCAN", "program": "The DFT code and BoltzTraP2 26.3.1", "known_error": "In our tests on 28 metals, its plasma frequencies missed the measured ones by 13% in the median and were mostly too high, most of all in the magnets Fe and FeSn, at 1.7 and 2.6 times the measured."}, "notes": ["BoltzTraP2 interpolated the bands from 1205 irreducible k-points. The sums over the Fermi surface are at 300 K, without spin–orbit coupling. The plasma frequency is Drude's, unscreened. All electrons are taken to have one mean free path λ, which isn't calculated. Correlations that make electrons heavier are left out."], "values": {"plasma_frequency_eV": 5.05, "rms_fermi_velocity_1e5_m_per_s": 6.22, "resistivity_times_mean_free_path_1e-16_ohm_m2": 13.2, "lowest_plasma_frequency_eV": 4.64, "highest_plasma_frequency_eV": 5.51, "resistivity_times_mean_free_path_along_best_axis_1e-16_ohm_m2": 11.2, "resistivity_times_mean_free_path_along_worst_axis_1e-16_ohm_m2": 16.9}, "structure": {"cell": {"a": 6.24, "b": 10.425, "c": 6.161}, "sites": [["Sr", "4c", 0, 0.2394, 0.25], ["Zn", "4c", 0, 0.643, 0.25], ["Zn", "4c", 0, 0.8907, 0.25], ["Zn", "8e", 0.278, 0, 0]], "relaxed_in": "r²SCAN", "starting_structure": "a calculated one, made by putting other elements into a structure from the Materials Project or the Crystallography Open Database and relaxing it with the learned potential PET-OMat"}, "ground_state": {"method": "r²SCAN", "program": "dft", "energy_above_hull_meV_per_atom": 17, "magnetic_order": "none"}, "notes_on_the_results": {"notes": ["The plasma frequency is 5.51 eV along c, 4.97 along a and 4.64 along b, with a root mean square of 5.05. On their own k-mesh, these sums have 0.51 states per eV and atom at the Fermi level.", "The resistivity times λ is 11.2 × 10⁻¹⁶ Ω m² along c, 12.8 along a and 16.9 along b, with a harmonic mean of 13.2."]}, "run_times": {"this_property": ["r²SCAN single point with band energies, 7 runs (10 atoms, 240 k-points): from 9 s (bands at 80 k-points) to 38 s (bands at 1,205 k-points) on 16 vCPUs (AMD EPYC), summing to 2.4 min.", "BoltzTraP2, band interpolation and Boltzmann transport, 4 runs (10 atoms, 8 bands): from 10 s (80 irreducible k-points) to 16 s (1,205 irreducible k-points) on 4 vCPUs (Intel Xeon), summing to 47 s.", "Together these used 41 vCPU-minutes."]}}